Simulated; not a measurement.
{"formula": "La4BiSbS2", "space_group": "P2/m", "property": "optical response and colour of a metal", "method": {"name": "r²SCAN+rVV10", "program": "dft", "known_error": "In our tests on 21 metals, its reflectance near 633 nm missed the measured one by 4 percentage points in the median, but by 19 to 28 in copper, TiN and AuAl₂, and in an earlier test by 38 in VN."}, "notes": ["The spectrum is that of independent particles, without local fields or spin–orbit coupling. The free electrons' damping isn't calculated, but taken as 0.1 eV. The transitions between bands are smeared by 0.1 eV, and their lifetimes, which would smooth peaks and dips, are left out.", "A reflectance is a flat surface's at normal incidence, and the colour is that of its mirror reflection in daylight. They and ε are means over polarisations. The film is free-standing and has that mean ε, and the sunlight is AM1.5G. The sphere is far smaller than the wavelength, and a value for a range is a mean over photon energy.", "r²SCAN+rVV10 misplaces the f levels of La, so the transitions from or to them are unreliable.", "The lowest plasmon is taken as the first energy at which ε₁ rises through zero with an ε₂ under 2, or under 5 if that zero is sharp. The strongest peak of energy loss can lie far higher. Over 8 eV ε₁ often grazes zero, so the plasmon can be many eV wide, and another zero could have counted. Its energy hasn't been tested against measurement."], "structure": {"cell": {"a": 7.6, "b": 4.41, "c": 7.644, "beta": 109.61}, "sites": [["La", "2m", 0.2718, 0, 0.7545], ["La", "2n", 0.2741, 0.5, 0.2607], ["Bi", "1a", 0, 0, 0], ["Sb", "1f", 0, 0.5, 0.5], ["S", "1e", 0.5, 0.5, 0], ["S", "1g", 0.5, 0, 0.5]], "relaxed_in": "r²SCAN+rVV10", "starting_structure": "a calculated one from the Alexandria database"}, "values": {"unscreened_plasma_energy_of_free_electrons_eV": 3.26, "least_unscreened_plasma_energy_over_polarisations_eV": 3.17, "polarisation_of_plasmon_and_onset": "none, as they are those of the mean ε", "lowest_plasmon_eV": 10.98, "interband_onset_eV": null, "reflectance_percent": {"450 nm": 33, "550 nm": 31, "633 nm": 26, "650 nm": 26}, "permittivity_at_633_nm": {"ε1": 6.3, "ε2": 5.4}, "interband_ε2": {"0.5 eV": 19, "0.75 eV": 13, "1 eV": 5.7, "1.25 eV": 3.9, "1.5 eV": 5.1, "2 eV": 5.1, "3 eV": 8.5, "5 eV": 6.9}, "colour_CIELAB": {"L*": 62, "a*": -6, "b*": -4, "C*": 7}, "sunlight_absorbed_by_an_opaque_piece_percent": 64, "daylight_through_a_10_nm_film_percent": 49, "width_of_hyperbolic_range_eV": 0.0, "absorption_of_a_small_sphere_in_water_um2_per_um3": {"400 to 700 nm": 13, "700 to 1350 nm": 12}, "mean_interband_ε2_from_800_to_2500_nm": 8.5}, "ground_state": {"method": "r²SCAN+rVV10", "program": "dft", "energy_above_hull_meV_per_atom": 53, "magnetic_order": "none"}, "notes_on_the_results": {"notes": ["The free electrons' plasma energy is 3.26 eV (3.4 at 32° from a, 3.2 at 12° from c and 3.2 along b). The mean ε₁ first rises through zero at 1.19 eV, but with an ε₂ of 4.6 that is too damped to count as a plasmon. With such a loss a zero counts only if its width is under a fifth of its energy, and this one's width is 0.37 eV. The lowest zero that is sharp, or has little loss, is the plasmon at 10.98 eV.", "Up to 8 eV, the mean ε₂ of the transitions between bands has local peaks of 19 at 0.6 eV, 9.0 at 2.6 eV and 8.4 at 6.2 eV. It is already over 1 at 0.3 eV, the lowest energy that is looked at, so no onset is given. A clear window, in which it stays under 1 just above the plasmon, is looked for only where the plasmon lies under 5 eV.", "At 633 nm, depending on the polarisation, the reflectance runs from 25 to 29%, a contrast of 4 points.", "Between 0.5 and 5 eV, a small sphere of it in water absorbs with its most prominent peak at 1.11 eV, where its cross-section for each volume is 22 μm² per μm³ and ε is −2.4 + 5.0i for the polarisation that absorbs most. By 5 eV that cross-section has risen further, to 43. The sphere's plasmon needs ε₁ near −3.5 and a small ε₂.", "From 6.20 eV to 6.47 eV, ε₁ is negative for one polarisation and positive for another, and that is the widest of several such stretches. But to count as hyperbolic it has to be larger in size than ε₂ in both, and no such range is 0.05 eV wide. Within that stretch it comes nearest at 6.31 eV, where ε is −1.1 + 8.4i along c and 0.99 + 7.9i perpendicular to the bc plane."]}, "run_times": {"this_property": ["r²SCAN+rVV10 single point with independent-particle optics (8 atoms, 250 k-points, 158 bands, k·p interpolation between the k-points): 47 s on 16 vCPUs (AMD EPYC)."]}}